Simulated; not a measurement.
{"formula": "InAl7N8", "space_group": "Cm", "property": "a dopant's or impurity's charge states, levels and formation energy", "of": {"defect": "V on Al's site", "site": ["Al", "4b", 0.3373, 0.2498, 0.1753]}, "series": ["Guests on Al's site in InAl7N8 (Cm)", "V on Al's site in different crystals"], "results": {"r²SCAN": {"method": {"name": "r²SCAN supercell at one k-point, searched from several starting structures in PBEsol, corrected for its size, and set against HSE06's band edges, with the energies of the states that are stable or nearly so from a larger supercell of 128 atoms", "program": "VASP 6.6.1 for the supercells and the alignment of the band edges, and our DFT code for the host's permittivities, gap in HSE06 and competing phases, with our own scripts for the search, the relaxations and the size correction", "known_error": "As it's run here, against 45 measured levels of 3d metals on a site (19 in Si or Ge), this method was 0.21 eV off on average, or 17% of the gap (101% at worst), and mostly too high, where guessing mid-gap is 24% off. Any that it didn't find in the gap (8) count as at its edge. That missed our pass mark, since it often mistook the change from one guest to another. As it's run here, 30 levels of 3d metals were 0.19 eV from measured ones on average, or 22% of their mean depth, and mostly too high. Any that it didn't find in the gap (1) count as at its edge. The tests of the method as it's run here weren't blind: the calculation, and our rules for which values count, were refined after results on those cases had been seen, though nothing was fitted to them. With earlier builds and no larger supercell, a blind test passed our mark on 28 levels of Ti to Cu, nearly all in tetrahedral semiconductors, whose depths were 0.18 eV from measured ones on average (21% of the mean depth), though both in gaps of over 3.5 eV were 0.8 eV too high. Formation energies were checked only for 8 interstitial 3d metals in Si, and were 0.43 eV (16%) from measured ones on average, and mostly too low.", "formation_energies": "They are VASP's, all lowered by 0.17 eV, which is our DFT code's difference from it on single points at a charge of +1, each with its own elements. That is because VASP's PAW files here are lighter."}, "values": {"host_band_gap_in_HSE06_eV": 4.53, "stable_charges": [2, 1, 0, -1], "transition_levels": [{"charges": "+2/+1", "above_valence_band_eV": 1.6, "below_conduction_band_eV": 2.93}, {"charges": "+1/0", "above_valence_band_eV": 2.48, "below_conduction_band_eV": 2.05}, {"charges": "0/-1", "above_valence_band_eV": 4.41, "below_conduction_band_eV": 0.12}], "formation_energy_with_fermi_level_at_valence_band_top_eV": {"+2": -2.76, "+1": -1.16, "0": 1.32, "-1": 5.73, "-2": 11.18}, "formation_energy_with_fermi_level_in_mid_gap_eV": 1.11, "growth_for_these_energies": {"chemical_potentials_from_elements_at_0_K_eV": {"V": -2.51, "Al": -3.06}, "in_equilibrium_with": ["the phases into which the crystal would decompose, in its place", "elemental In", "solid InN from the Materials Project", "solid VN from the Materials Project", "solid AlN from the Materials Project"]}, "unpaired_electrons": {"+2": 0, "+1": 1, "0": 2, "-1": 3}, "capture_of_a_carrier": {"charge_before": 0, "captures": "hole", "zero_phonon_line_eV": 2.48, "relaxation_energy_eV": 0.71, "mean_phonon_energy_meV": 83, "huang_rhys_factor": 8.6, "classical_barrier_to_nonradiative_capture_eV": 1.12, "emission_peak_if_radiative_eV": 1.78, "emission_width_at_300_K_eV": 0.59}}, "bader_charges": {"method": "Bader's partition of r²SCAN's density in our DFT code, on VASP's structures and spins, in units of e. They are usually much smaller than formal charges.", "by_the_cell's_charge": {"+2": {"guest": 2.03, "atom_that_it_replaces": 2.5, "nearest_neighbours": [{"element": "N", "count": 4, "mean_charge": -1.93, "in_the_perfect_crystal": -2.38}]}, "+1": {"guest": 1.89, "atom_that_it_replaces": 2.5, "nearest_neighbours": [{"element": "N", "count": 4, "mean_charge": -2.06, "in_the_perfect_crystal": -2.38}]}, "0": {"guest": 1.67, "atom_that_it_replaces": 2.5, "nearest_neighbours": [{"element": "N", "count": 4, "mean_charge": -2.17, "in_the_perfect_crystal": -2.38}]}, "−1": {"guest": 1.35, "atom_that_it_replaces": 2.5, "nearest_neighbours": [{"element": "N", "count": 4, "mean_charge": -2.26, "in_the_perfect_crystal": -2.38}]}}}, "second_code": {"method": "Our DFT code repeated the stable states in r²SCAN as single points on VASP's structures and spins, with its own PAW files and its own energies of the elements. It then searched each for a lower electronic state, with the spin free and the atoms held. The structures, the band edges, any change in a larger supercell and any hydrogen-like estimate are taken from the first calculation, so those aren't checked.", "levels_above_valence_band": {"(+2/+1)": {"VASP_eV": 1.6, "dft_eV": 1.65, "difference_as_percent_of_the_gap": 0.9}, "(+1/0)": {"VASP_eV": 2.48, "dft_eV": 2.52, "difference_as_percent_of_the_gap": 0.9}, "(0/−1)": {"VASP_eV": 4.41, "dft_eV": 4.44, "difference_as_percent_of_the_gap": 0.7}}, "formation_energy_from_the_elements_in_mid_gap": {"VASP_eV": 1.82, "dft_eV": 1.66, "difference_as_percent": -9.1}, "search_by_charge": {"+2": "It found no state more than 0.05 eV lower.", "+1": "It found no state more than 0.05 eV lower.", "0": "It found no state more than 0.05 eV lower.", "−1": "It found no state more than 0.05 eV lower."}}, "g0w0": {"method": "Our DFT code ran G₀W₀ from r²SCAN, without spin–orbit coupling, on the host's own cell, with a k-mesh of 3×3×3, and on the defect's closed shells, with the supercell's 64 sites and one k-point. A closed shell's quasiparticle gives the level with the atoms held, and our own code corrects that for the cell's size, taking its charge as a point. VASP's energy of the relaxation that follows is added where an electron leaves, and subtracted where one arrives. A level that takes several electrons at once is the mean of its steps. These levels weren't converged in the cell's size or checked against measurements, and a d or f level can depend strongly on the functional from which G₀W₀ starts.", "host's_gap_eV": 5.17, "levels": {"(+2/+1)": {"r²SCAN's_level_as_percent_of_HSE06's_gap": 35, "G₀W₀'s_level_above_its_valence_band_eV": 1.71, "as_percent_of_its_gap": 33, "steps": [{"from_charge": 2, "to_charge": 1, "G₀W₀'s_level_with_the_atoms_held_eV": 2.34, "r²SCAN's_relaxation_energy_eV": 0.64, "change_in_a_larger_supercell_eV": 0.01}]}}}}, "HSE06": {"method": {"name": "HSE06 supercell at one k-point, with the atoms relaxed from where r²SCAN left them after a search in PBEsol, and corrected for its size, with r²SCAN's changes of energy in a larger supercell of 128 atoms", "program": "Our DFT code, after the semilocal runs in VASP 6.6.1, with our own scripts for the search, the relaxations and the size correction", "known_error": "As it's run here, against 45 measured levels of 3d metals on a site (19 in Si or Ge), this method was 0.18 eV off on average, or 16% of the gap (101% at worst), where guessing mid-gap is 24% off. Any that it didn't find in the gap (7) count as at its edge. That missed our pass mark, since it often mistook the change from one guest to another. As it's run here, 30 levels of 3d metals were 0.18 eV from measured ones on average, or 21% of their mean depth. Any that it didn't find in the gap (5) count as at its edge. The tests of the method as it's run here weren't blind: the calculation, and our rules for which values count, were refined after results on those cases had been seen, though nothing was fitted to them."}, "values": {"host_band_gap_eV": 4.54, "stable_charges": [2, 1, 0, -1], "transition_levels": [{"charges": "+2/+1", "above_valence_band_eV": 1.17, "below_conduction_band_eV": 3.37}, {"charges": "+1/0", "above_valence_band_eV": 2.17, "below_conduction_band_eV": 2.37}, {"charges": "0/-1", "above_valence_band_eV": 4.28, "below_conduction_band_eV": 0.26}]}}, "DD-RSH-CAM": {"method": {"name": "DD-RSH-CAM supercell at one k-point, with the atoms relaxed from where r²SCAN left them after a search in PBEsol, and corrected for its size, with r²SCAN's changes of energy in a larger supercell of 128 atoms", "program": "Our DFT code, after the semilocal runs in VASP 6.6.1, with our own scripts for the search, the relaxations and the size correction", "known_error": "As it's run here, against 42 measured levels of 3d metals on a site (19 in Si or Ge), this method was 0.23 eV off on average, or 19% of the gap (89% at worst), where guessing mid-gap is 24% off. Any that it didn't find in the gap (7) count as at its edge. That missed our pass mark, since it often mistook the change from one guest to another. It gave no value for 3 more. As it's run here, 27 levels of 3d metals were 0.44 eV from measured ones on average, or 51% of their mean depth. We count that as a miss. Any that it didn't find in the gap (7) count as at its edge. It gave no value for 3 more, which may be the harder ones. The tests of the method as it's run here weren't blind: the calculation, and our rules for which values count, were refined after results on those cases had been seen, though nothing was fitted to them."}, "values": {"host_band_gap_eV": 5.22, "stable_charges": [2, 1, 0, -1], "transition_levels": [{"charges": "+2/+1", "above_valence_band_eV": 1.19, "below_conduction_band_eV": 4.03}, {"charges": "+1/0", "above_valence_band_eV": 2.17, "below_conduction_band_eV": 3.05}, {"charges": "0/-1", "above_valence_band_eV": 4.77, "below_conduction_band_eV": 0.45}], "capture_of_a_carrier": {"charge_before": 1, "captures": "electron", "zero_phonon_line_eV": 3.05, "relaxation_energy_eV": 0.87, "mean_phonon_energy_meV": 94, "huang_rhys_factor": 9.3, "classical_barrier_to_nonradiative_capture_eV": 1.36, "emission_peak_if_radiative_eV": 2.18, "emission_width_at_300_K_eV": 0.69}}}}, "formation_energy_from_the_elements_in_mid_gap": {"about": "The guest comes from its element at 0 K, and any atom that it replaces returns to its own, so no compound limits their chemical potentials. The Fermi level is in the middle of HSE06's gap, and each method has its own lowest charge there. The elements have r²SCAN's structures and magnetic orders in each method, but for weak moments and moves worth under 0.05 eV, and any change that r²SCAN found in a larger supercell is added in each. Unless it's noted otherwise, the r²SCAN and rev-vdW-DF2 values are VASP's, shifted by our DFT code's difference from it on single points in r²SCAN. The HSE06 value comes from the same code and supercells as its levels, with no dispersion forces. The rev-vdW-DF2 value comes from single points in VASP on r²SCAN's structures and spins, at each charge within 0.5 eV of the lowest in r²SCAN. HSE06's and rev-vdW-DF2's formation energies haven't been checked against measurements. The charge in mid-gap is +1 in r²SCAN, 0 in HSE06, +1 in rev-vdW-DF2. HSE06's value rests on elemental V, and a hybrid is poorly suited to a metal with partly filled d bands.", "r²SCAN": {"program": "VASP, shifted towards our DFT code", "charge": 1, "energy_eV": 1.66}, "HSE06": {"program": "our DFT code", "charge": 0, "energy_eV": 1.16, "by_charge_with_fermi_level_at_valence_band_top_eV": {"+2": -2.18, "+1": -1.01, "0": 1.16, "−1": 5.44}}, "rev-vdW-DF2": {"program": "VASP, shifted towards our DFT code", "charge": 1, "energy_eV": 1.96}, "agreement": {"on_the_sign": "they agree", "spread_eV": 0.8, "spread_as_percent_of_the_mean_size": 50}}, "explaining_quantities": {"about": "These are for the first supercell, and the charges that came out stable, except those whose energy is only an estimate. Each functional relaxes from the last one's structure, and stops once it's predicted to gain under 8 meV more (16 in r²SCAN, after its first step), so distances may be a few hundredths of an Å off its own minimum, or still the last one's. One k-point can split bonds that should be equal, by as much as 6% for a soft centre in a narrow gap, and so a splitting of that size doesn't show a real distortion. A guest's move off its site may be false too. Orbitals are Kohn–Sham ones at the supercell's one k-point, which misses the band edges, and count from that functional's own valence-band top with no correction for the cell's charge, so they aren't transition levels. The nearest atoms needn't all be bonded.", "host_band_edges_on_r²SCAN's_structure_with_the_mean_potentials_aligned": {"r²SCAN": {"valence_band_top_eV": 0.0, "conduction_band_bottom_eV": 3.81}, "HSE06": {"valence_band_top_eV": -0.63, "conduction_band_bottom_eV": 3.9}}, "host_static_permittivity_in_r²SCAN_principal_values": [8.3, 8.3, 9.5], "r²SCAN": {"moments_and_shares": "within VASP's atomic spheres", "nearest_atoms_of_the_replaced_atom_Å": {"N": [1.88, 1.89, 1.92, 1.93]}, "by_charge": {"+2": {"nearest_atoms_Å": {"N": [1.81, 1.83, 1.86, 1.88]}, "guest_off_its_site_Å": 0.02, "largest_move_of_a_host_atom_Å": 0.09, "the_cell's_moment_μB": 0, "highest_filled_orbital": {"eV": -0.24, "percent_on_the_guest": 1}, "lowest_empty_orbital": {"eV": 1.88, "percent_on_the_guest": 82}}, "+1": {"nearest_atoms_Å": {"N": [1.89, 1.9, 1.93, 1.95]}, "guest_off_its_site_Å": 0.04, "largest_move_of_a_host_atom_Å": 0.05, "the_cell's_moment_μB": 1, "moment_on_the_guest_μB": 0.97, "highest_filled_orbital": {"eV": 1.42, "percent_on_the_guest": 80}, "lowest_empty_orbital": {"eV": 2.16, "percent_on_the_guest": 83}}, "0": {"nearest_atoms_Å": {"N": [1.98, 1.99, 2.01, 2.02]}, "guest_off_its_site_Å": 0.06, "largest_move_of_a_host_atom_Å": 0.11, "the_cell's_moment_μB": 2, "moment_on_the_guest_μB": 1.81, "highest_filled_orbital": {"eV": 2.05, "percent_on_the_guest": 84}, "lowest_empty_orbital": {"eV": 3.76, "percent_on_the_guest": 81}}, "-1": {"nearest_atoms_Å": {"N": [2.06, 2.06, 2.1, 2.12]}, "guest_off_its_site_Å": 0.13, "largest_move_of_a_host_atom_Å": 0.22, "the_cell's_moment_μB": 3, "moment_on_the_guest_μB": 2.34, "highest_filled_orbital": {"eV": 3.23, "percent_on_the_guest": 77}, "lowest_empty_orbital": {"eV": 4.42, "percent_on_the_guest": 82}}}}, "HSE06": {"moments_and_shares": "Hirshfeld's and Voronoi's, in our DFT code", "nearest_atoms_of_the_replaced_atom_Å": {"N": [1.88, 1.89, 1.92, 1.93]}, "by_charge": {"+2": {"nearest_atoms_Å": {"N": [1.79, 1.8, 1.84, 1.85]}, "guest_off_its_site_Å": 0.02, "largest_move_of_a_host_atom_Å": 0.11, "the_cell's_moment_μB": 0, "highest_filled_orbital": {"eV": -0.25, "percent_on_the_guest": 0}, "lowest_empty_orbital": {"eV": 3.09, "percent_on_the_guest": 68}}, "+1": {"nearest_atoms_Å": {"N": [1.86, 1.87, 1.91, 1.92]}, "guest_off_its_site_Å": 0.04, "largest_move_of_a_host_atom_Å": 0.05, "the_cell's_moment_μB": 1, "moment_on_the_guest_μB": 0.92, "highest_filled_orbital": {"eV": 0.75, "percent_on_the_guest": 56}, "lowest_empty_orbital": {"eV": 3.53, "percent_on_the_guest": 70}}, "0": {"nearest_atoms_Å": {"N": [1.97, 1.98, 2.0, 2.0]}, "guest_off_its_site_Å": 0.05, "largest_move_of_a_host_atom_Å": 0.1, "the_cell's_moment_μB": 2, "moment_on_the_guest_μB": 1.77, "highest_filled_orbital": {"eV": 1.4, "percent_on_the_guest": 66}, "lowest_empty_orbital": {"eV": 4.92, "percent_on_the_guest": 55}}, "-1": {"nearest_atoms_Å": {"N": [2.07, 2.07, 2.1, 2.1]}, "guest_off_its_site_Å": 0.09, "largest_move_of_a_host_atom_Å": 0.21, "the_cell's_moment_μB": 3, "moment_on_the_guest_μB": 2.45, "highest_filled_orbital": {"eV": 3.27, "percent_on_the_guest": 62}, "lowest_empty_orbital": {"eV": 5.49, "percent_on_the_guest": 4}}}}, "DD-RSH-CAM": {"moments_and_shares": "Hirshfeld's and Voronoi's, in our DFT code", "nearest_atoms_of_the_replaced_atom_Å": {"N": [1.88, 1.89, 1.92, 1.94]}, "by_charge": {"+2": {"nearest_atoms_Å": {"N": [1.78, 1.79, 1.83, 1.84]}, "guest_off_its_site_Å": 0.02, "largest_move_of_a_host_atom_Å": 0.12, "the_cell's_moment_μB": 0, "highest_filled_orbital": {"eV": -0.26, "percent_on_the_guest": 0}, "lowest_empty_orbital": {"eV": 4.31, "percent_on_the_guest": 66}}, "+1": {"nearest_atoms_Å": {"N": [1.86, 1.87, 1.91, 1.92]}, "guest_off_its_site_Å": 0.04, "largest_move_of_a_host_atom_Å": 0.05, "the_cell's_moment_μB": 1, "moment_on_the_guest_μB": 0.96, "highest_filled_orbital": {"eV": -0.03, "percent_on_the_guest": 25}, "lowest_empty_orbital": {"eV": 4.67, "percent_on_the_guest": 69}}, "0": {"nearest_atoms_Å": {"N": [1.97, 1.98, 2.0, 2.01]}, "guest_off_its_site_Å": 0.04, "largest_move_of_a_host_atom_Å": 0.1, "the_cell's_moment_μB": 2, "moment_on_the_guest_μB": 1.81, "highest_filled_orbital": {"eV": 0.46, "percent_on_the_guest": 42}, "lowest_empty_orbital": {"eV": 6.07, "percent_on_the_guest": 44}}, "-1": {"nearest_atoms_Å": {"N": [2.09, 2.1, 2.11, 2.14]}, "guest_off_its_site_Å": 0.07, "largest_move_of_a_host_atom_Å": 0.23, "the_cell's_moment_μB": 3, "moment_on_the_guest_μB": 2.55, "highest_filled_orbital": {"eV": 2.82, "percent_on_the_guest": 63}, "lowest_empty_orbital": {"eV": 6.26, "percent_on_the_guest": 2}}}}}, "structure": {"host": {"relaxed_in": "r²SCAN", "relaxed_by": "our DFT code", "cell": {"a": 10.17, "b": 6.315, "c": 7.464, "beta": 132.77}, "sites": [["In", "2a", 0, 0, 0], ["Al", "2a", 0.0872, 0, 0.6678], ["Al", "2a", 0.5008, 0, 0.0076], ["Al", "2a", 0.5767, 0, 0.6676], ["Al", "4b", 0.2497, 0.2528, 0.5039], ["Al", "4b", 0.3373, 0.2498, 0.1753], ["N", "2a", 0.2086, 0, 0.0022], ["N", "2a", 0.277, 0, 0.6695], ["N", "2a", 0.6919, 0, 0.0059], ["N", "2a", 0.7506, 0, 0.6437], ["N", "4b", 0.0273, 0.2674, 0.1858], ["N", "4b", 0.439, 0.2528, 0.5054]], "starting_structure": "an ordered model of a disordered alloy, made by putting other elements into a structure from the Materials Project or the Crystallography Open Database and relaxing it with the learned potential PET-OMat"}, "defect_in_r²SCAN": {"supercell_vectors_Å": [[-5.07, 6.315, 5.478], [5.07, 6.315, -5.478], [-5.1, 6.315, -5.481]], "the_16_nearest_atoms_from_the_guest_by_charge_Å": {"+2": [["N", 1.81, -0.1, 0.06], ["N", -0.4, -1.53, -0.92], ["N", -0.6, 0.02, 1.76], ["N", -0.58, 1.54, -0.91], ["Al", -2.59, 0.02, 1.8], ["Al", 2.55, -0.01, 1.85], ["Al", 2.55, -1.62, -0.95], ["Al", -0.02, -1.63, 2.72], ["In", -2.58, -1.58, -0.97], ["Al", 0.09, 1.64, 2.72], ["N", -3.19, 0.11, 0.05], ["Al", -2.61, 1.58, -0.92], ["Al", 0.03, -3.2, 0.03], ["Al", 0.04, 3.2, 0.03], ["In", 2.59, 1.62, -0.98], ["Al", 0.07, -1.57, -2.83]], "+1": [["N", -0.37, -1.59, -0.95], ["N", 1.89, -0.12, 0.06], ["N", -0.6, 0.04, 1.84], ["N", -0.6, 1.61, -0.92], ["In", -2.52, -1.58, -0.96], ["Al", -2.55, 0.02, 1.82], ["N", -3.15, 0.11, 0.06], ["Al", 2.57, -0.02, 1.83], ["Al", -0.01, -1.6, 2.72], ["Al", -2.57, 1.59, -0.92], ["Al", 2.57, -1.61, -0.93], ["Al", 0.1, 1.62, 2.73], ["In", 2.59, 1.59, -0.96], ["Al", 0.05, -3.19, 0.03], ["Al", 0.05, 3.19, 0.02], ["Al", -0.03, 1.59, -2.8]], "0": [["N", -0.37, -1.67, -1.0], ["N", 1.99, -0.14, 0.06], ["N", -0.61, 0.01, 1.91], ["N", -0.6, 1.66, -0.98], ["Al", -2.51, 0.0, 1.82], ["In", -2.48, -1.61, -0.98], ["N", -3.11, 0.1, 0.05], ["Al", -2.53, 1.59, -0.93], ["Al", 0.11, 1.57, 2.72], ["Al", 0.0, -1.6, 2.72], ["Al", 2.6, -0.04, 1.81], ["Al", 0.06, 3.17, 0.0], ["Al", 2.57, -1.61, -0.93], ["In", 2.6, 1.56, -0.96], ["Al", 0.07, -3.2, 0.0], ["Al", -0.02, 1.58, -2.81]], "-1": [["N", 2.04, -0.25, -0.01], ["N", -0.68, -0.09, 1.95], ["N", -0.68, 1.64, -1.12], ["N", -0.37, -1.78, -1.09], ["Al", 0.1, 1.48, 2.6], ["Al", 0.03, 3.03, -0.07], ["Al", -2.55, -0.08, 1.76], ["In", 2.55, 1.46, -1.02], ["Al", 2.58, -0.12, 1.74], ["Al", -2.56, 1.51, -1.02], ["N", -3.15, 0.02, -0.01], ["In", -2.46, -1.67, -1.04], ["Al", -0.03, -1.69, 2.66], ["Al", 2.56, -1.7, -1.01], ["Al", -0.05, 1.5, -2.88], ["Al", 0.05, -3.27, -0.08]]}}}, "notes": {"on all the methods": ["Charges from +2 to −4 were calculated, in a supercell of 64 atoms whose images lie 9.8 Å apart. There, at one mean-value k-point, away from Γ, VASP relaxed 150 defect structures with PBEsol, and then, with r²SCAN, the best at each charge that the defect held. A relaxation stops, often at its first step in the second functional, once it is predicted to gain under 4 meV more in the first or 8 meV in the second (16 after its first step), and that gain is counted. One that runs out of steps may have up to 50 meV left. The size correction (after Kumagai and Oba) uses a static permittivity of 8.3 to 9.5 by axis. Of the structures in PBEsol, 16 began from random distortions on the reported site, at charges of +2, +1, 0 and −1. Where PBEsol left other forms near the best there, the lowest few were relaxed in r²SCAN too. Last, five in PBEsol began from the best structure of a nearby charge. That stage found no clearly lower state that is counted. Each of three sites of Al had its own search through the charges. The numbers here are for the site Al5, on which the defect costs least in r²SCAN, to within 0.05 eV, at a charge of 0. Of the five sites that Al has, only three were calculated.", "The levels on the other sites are only for information, and are from r²SCAN's energies in the first supercell, counted from HSE06's valence-band top. On Al4 it costs 0.10 eV less in mid-gap, and has (+2/+1) at 1.65 eV; (+1/0) at 2.63 eV. On Al1 it costs 0.07 eV more in mid-gap, and has (+2/+1) at 1.53 eV; (+1/0) at 2.38 eV; (0/−1) at 4.37 eV.", "Only the nearest neighbours are listed, so longer bonds may be left out.", "An element's sites are numbered in the order in which the structure lists them.", "Every value leaves out spin–orbit coupling, which in r²SCAN hardly changes the host's gap.", "The host was relaxed with its symmetry kept. On a coarser k-mesh that both codes took, VASP's gap with the supercell's PAW files differs from our DFT code's in HSE06 by −0.011 eV (−0.2%), and in DD-RSH-CAM by −0.041 eV (−0.8%). The conduction-band bottom is set by our DFT code's gap, so depths below it from VASP's cells would change by as much against VASP's own.", "DD-RSH-CAM's share of exact exchange comes from the electronic permittivity in r²SCAN, and wasn't made self-consistent. Fitted to the screening in the random-phase approximation on r²SCAN's bands, its inverse range is 1.43 Å⁻¹.", "The search can still miss a lower structure. In 91 settled defects of a random sample, twelve further random starting structures at each charge that they held lowered the least energy at some Fermi level by over 0.1 eV in 11, in r²SCAN's first supercell. The median of those falls was 0.4 eV (17% of the gap), and the largest 1.9 eV. Counting unstable charges too, 27 of 424 states fell by over 0.1 eV. This record's values include no such further random structures.", "To scale any error here, 0.1 eV is 2.2% of this crystal's gap in HSE06. The tests and other runs of ours that the methods' notes cite mostly used earlier builds of the programs."], "on r²SCAN": ["Aligned by the mean electrostatic potential, HSE06's valence-band top lies 0.63 eV below r²SCAN's, and its conduction-band bottom 0.09 eV above r²SCAN's, whose gap is 3.81 eV with the supercell's settings. Unless it is said below, a deep level stays put while those edges move, so its depth changes by that edge's shift.", "With r²SCAN, VASP also relaxed the states that are stable or nearly so in a larger supercell, of 128 atoms whose images lie 12.0 Å apart, and corrected them likewise. That changed their energies by 0.00 eV at +2, +0.01 eV at +1, +0.02 eV at 0 and +0.02 eV at −1. The results include those changes, while the structures and the relaxation that follows a capture are the first cell's. Any other charge takes the change of the nearest one that was repeated. Counting from the valence-band top, the first cell alone gave (+2/+1) at 1.60 eV; (+1/0) at 2.47 eV; (0/−1) at 4.41 eV.", "At a charge of +2, it has 4 N at 1.81 to 1.88 Å, where Al had 4 N at 1.88 to 1.93 Å. At a charge of +1, with one unpaired electron and 91% of the atoms' spin on one V, it has 4 N at 1.89 to 1.95 Å, where Al had 4 N at 1.88 to 1.93 Å. At a charge of 0, with two unpaired electrons and 96% of the atoms' spin on one V, it has 4 N at 1.98 to 2.02 Å, where Al had 4 N at 1.88 to 1.93 Å. At a charge of −1, with three unpaired electrons and 95% of the atoms' spin on one V, it has 4 N at 2.06 to 2.12 Å, where Al had 4 N at 1.88 to 1.93 Å.", "By these energies the crystal can't form from N₂ at 1000 K and 1 bar (−1.03 eV for N), so, of the growths that its competing phases allow, the one that needs the least of that gas is taken, whether or not it is the best. These energies put the crystal 45 meV per atom above its competing phases of other formulas, so it is taken as level with them, which narrows the chemical potentials' range or fixes them.", "At a charge of 0 the defect can capture a hole from the valence-band top, which frees 2.48 eV. The atoms then move, by 0.9 amu^½ Å in mass-weighted distance, and give 0.71 eV to phonons, so the emission peaks at 1.78 eV. Of that relaxation, 0.22 eV is the correction for the cell's size, mostly for the ions' polarisation beyond it. The motion and its forces are only those within the cell. By the forces that set off that motion, the phonons' mean energy is 83 meV, and so the Huang–Rhys factor is 8.6. That makes the band 0.57 eV wide at half its height in the cold, and 0.59 eV at 300 K. The two states' parabolas cross 1.1 eV up, which is the classical barrier to capture without light. Any error in HSE06's gap passes into these energies. Stiff modes rule the phonons' mean energy, so the Huang–Rhys factor is a lower bound. This isn't the light of a transition within V's own d or f shells, which wasn't calculated. In our tests of an earlier version of this method in GaN, emission peaks were 0.15 to 0.9 eV too low, or 4 to 26% of its gap.", "Where V has a partly filled d or f shell, its levels are less sure, since r²SCAN misplaces such a shell.", "With the Fermi level at the valence-band top, the formation energy is 16.77 eV at a charge of −3 and 23.22 eV at −4. By these runs those charges are never stable, and in a larger cell the defect may not keep them.", "With the Fermi level less than 1.38 eV above the valence-band top its energy is below zero, so it would form until it had pushed the Fermi level back.", "HSE06 often makes so wide a gap too narrow, by a few tenths of an eV or, in the widest, by over 2 eV, so levels may lie further from one edge or both than is given, and one just inside the true gap may be missed. The edges' error also passes into the formation energies of charged states, and of those with a shallow or localised carrier.", "The chemical potentials rest on energies at 0 K in r²SCAN, by our DFT code, of the elements, the host and any competing phases, each relaxed within its symmetry and searched for lower magnetic states in small cells. Those phases were picked from lists of known and predicted crystals by earlier calculations and learned potentials' estimates, so one may have been missed. Unmeasured cells that seem to be only the host with a little of the guest weren't counted."], "on HSE06": ["Our DFT code then relaxed the perfect cell and seven of the defect's structures in HSE06, on the same lattice. The perfect cell's atoms moved by up to 0.01 Å, which gained 0.01 eV, and the defect's structures were given the same moves beforehand. The valence-band top and the gap of 4.54 eV are HSE06's by our DFT code for the crystal's own cell, whose atoms were relaxed likewise, but on a k-mesh and with its symmetry kept. That widened the gap by 0.01 eV.", "At each structure's end our DFT code searched for a lower electronic state, with the net spin free. The atoms were held in that search, so it can miss a state that is lower only once they have moved. For the states that count it found none more than 0.03 eV lower.", "With r²SCAN, VASP also relaxed the states that are stable or nearly so in a larger supercell, of 128 atoms whose images lie 12.0 Å apart, and corrected them likewise. That changed their energies by 0.00 eV at +2, +0.01 eV at +1, +0.02 eV at 0 and +0.02 eV at −1. HSE06 wasn't run in that cell, and its energies at those charges are given the same changes. Any other charge takes the change of the nearest one that was repeated.", "Counting from the valence-band top, the study from r²SCAN's energies, in HSE06's gap of 4.53 eV on r²SCAN's structure, has (+2/+1) at 1.60 eV; (+1/0) at 2.48 eV; (0/−1) at 4.41 eV.", "At a charge of +2, it has 4 N at 1.79 to 1.85 Å, where Al had 4 N at 1.89 to 1.93 Å. At a charge of +1, with one unpaired electron and 91% of the atoms' spin on one V, it has 4 N at 1.86 to 1.92 Å, where Al had 4 N at 1.89 to 1.93 Å. At a charge of 0, with two unpaired electrons and 88% of the atoms' spin on one V, it has 4 N at 1.97 to 2.00 Å, where Al had 4 N at 1.89 to 1.93 Å. At a charge of −1, with three unpaired electrons and 82% of the atoms' spin on one V, it has 4 N at 2.07 to 2.10 Å, where Al had 4 N at 1.89 to 1.93 Å.", "The defect's own relaxation in HSE06 gained 0.04 eV at +2, 0.02 eV at +1, 0.01 eV at 0, 0.03 eV at −1, 0.02 eV at −2, 0.02 eV at −3 and 0.02 eV at −4.", "Of that relaxation, 0.23 eV is the correction for the cell's size, mostly for the ions' polarisation beyond it. The motion and its forces are only those within the cell. By the forces that set off that motion, the phonons' mean energy is 93 meV, and so the Huang–Rhys factor is 8.9. That makes the band 0.65 eV wide at half its height in the cold, and 0.67 eV at 300 K. The two states' parabolas cross 0.72 eV up, which is the classical barrier to capture without light. Any error in HSE06's gap passes into these energies. Stiff modes rule the phonons' mean energy, so the Huang–Rhys factor is a lower bound. This isn't the light of a transition within V's own d or f shells, which wasn't calculated. This hybrid's light, as it's calculated here, wasn't checked against measurement.", "Where V has a partly filled d or f shell, its levels are less sure, since its starting structures and spins come from semilocal functionals, and a hybrid too can misplace such a shell.", "HSE06 often makes so wide a gap too narrow, by a few tenths of an eV or, in the widest, by over 2 eV, so levels may lie further from one edge or both than is given, and one just inside the true gap may be missed."], "on DD-RSH-CAM": ["Our DFT code then relaxed the perfect cell and seven of the defect's structures in DD-RSH-CAM, on the same lattice. The perfect cell's atoms moved by up to 0.01 Å, which gained 0.01 eV, and the defect's structures were given the same moves beforehand. The valence-band top and the gap of 5.22 eV are DD-RSH-CAM's by our DFT code for the crystal's own cell, whose atoms were relaxed likewise, but on a k-mesh and with its symmetry kept. That widened the gap by 0.01 eV. DD-RSH-CAM's share of exact exchange falls from 100% at short range to 22% at long range, which is the inverse of the crystal's electronic permittivity, and is half way between at 0.3 Å.", "At each structure's end our DFT code searched for a lower electronic state, with the net spin free. The atoms were held in that search, so it can miss a state that is lower only once they have moved. For the states that count it found none more than 0.03 eV lower.", "With r²SCAN, VASP also relaxed the states that are stable or nearly so in a larger supercell, of 128 atoms whose images lie 12.0 Å apart, and corrected them likewise. That changed their energies by 0.00 eV at +2, +0.01 eV at +1, +0.02 eV at 0 and +0.02 eV at −1. DD-RSH-CAM wasn't run in that cell, and its energies at those charges are given the same changes. Any other charge takes the change of the nearest one that was repeated.", "As the Fermi level rises through the gap, the defect's charge goes from +2 to +1, then 0, then −1. (+2/+1) lies 1.19 eV above the valence-band top and 4.03 eV below the conduction-band bottom. (+1/0) lies 2.17 eV above the valence-band top and 3.05 eV below the conduction-band bottom. (0/−1) lies 4.77 eV above the valence-band top and 0.45 eV below the conduction-band bottom.", "Counting from the valence-band top, the study from r²SCAN's energies, in HSE06's gap of 4.5 eV, has (+2/+1) at 1.60 eV; (+1/0) at 2.48 eV; (0/−1) at 4.41 eV. That puts (+2/+1) 2.93 eV, (+1/0) 2.05 eV and (0/−1) 0.12 eV below HSE06's conduction-band bottom.", "At a charge of +2, it has 4 N at 1.78 to 1.84 Å, where Al had 4 N at 1.88 to 1.94 Å. At a charge of +1, with one unpaired electron and 93% of the atoms' spin on one V, it has 4 N at 1.86 to 1.92 Å, where Al had 4 N at 1.88 to 1.94 Å. At a charge of 0, with two unpaired electrons and 90% of the atoms' spin on one V, it has 4 N at 1.97 to 2.01 Å, where Al had 4 N at 1.88 to 1.94 Å. At a charge of −1, with three unpaired electrons and 85% of the atoms' spin on one V, it has 4 N at 2.09 to 2.14 Å, where Al had 4 N at 1.88 to 1.94 Å.", "The defect's own relaxation in DD-RSH-CAM gained 0.08 eV at +2, 0.03 eV at +1, 0.01 eV at 0, 0.07 eV at −1, 0.03 eV at −2, 0.04 eV at −3 and 0.10 eV at −4.", "At a charge of +1 the defect can capture an electron from the conduction-band bottom, which frees 3.05 eV. The atoms then move, by 0.9 amu^½ Å in mass-weighted distance, and give 0.87 eV to phonons, so the emission peaks at 2.18 eV. Of that relaxation, 0.23 eV is the correction for the cell's size, mostly for the ions' polarisation beyond it. The motion and its forces are only those within the cell. By the forces that set off that motion, the phonons' mean energy is 94 meV, and so the Huang–Rhys factor is 9.3. That makes the band 0.67 eV wide at half its height in the cold, and 0.69 eV at 300 K. The two states' parabolas cross 1.4 eV up, which is the classical barrier to capture without light. Any error in DD-RSH-CAM's gap passes into these energies. Stiff modes rule the phonons' mean energy, so the Huang–Rhys factor is a lower bound. This isn't the light of a transition within V's own d or f shells, which wasn't calculated. This hybrid's light, as it's calculated here, wasn't checked against measurement.", "Where V has a partly filled d or f shell, its levels are less sure, since its starting structures and spins come from semilocal functionals, and a hybrid too can misplace such a shell."]}, "run_times": ["HSE06 single point, with a search for lower states, in our DFT code, 2 runs (64 atoms): 89 to 195 s each on 8 vCPUs (AMD EPYC).", "HSE06 relaxation, with a search for lower states, in our DFT code, 8 runs (64 atoms): 68 to 1,769 s each on 8 vCPUs (AMD EPYC, Intel Xeon).", "HSE06 band edges of the host in our DFT code (16 atoms): 20 s on 16 vCPUs (AMD EPYC).", "HSE06 relaxation of the host's own cell in our DFT code (16 atoms): 82 s on 8 vCPUs (Intel Xeon).", "HSE06 band edges of the host in our DFT code (16 atoms): 69 s on 8 vCPUs (Intel Xeon).", "DD-RSH-CAM single point, with a search for lower states, in our DFT code, 2 runs (64 atoms): 201 to 256 s each on 8 vCPUs (AMD EPYC).", "DD-RSH-CAM relaxation, with a search for lower states, in our DFT code, 8 runs (64 atoms): 85 to 1,114 s each on 8 vCPUs (AMD EPYC).", "DD-RSH-CAM band edges of the host in our DFT code (16 atoms): 29 s on 16 vCPUs (AMD EPYC).", "DD-RSH-CAM relaxation of the host's own cell in our DFT code (16 atoms): 123 s on 8 vCPUs (Intel Xeon).", "DD-RSH-CAM band edges of the host in our DFT code (16 atoms): 55 s on 8 vCPUs (Intel Xeon).", "HSE06 single point of a reference in our DFT code, 2 runs (1 atoms): 12 to 29 s each on 8 vCPUs (AMD EPYC).", "r²SCAN single point, with a search for lower states, in our DFT code, 5 runs (64 atoms): 17 to 91 s each on 8 vCPUs (AMD EPYC, Intel Xeon).", "r²SCAN single point of a reference in our DFT code, 2 runs (1 atoms): 3 to 5 s each on 8 vCPUs (AMD EPYC, Intel Xeon).", "G₀W₀ of the host in our DFT code (16 atoms): 14 s on 16 vCPUs (AMD EPYC).", "G₀W₀ of a doped supercell in our DFT code (64 atoms): 49 s on 16 vCPUs (Intel Xeon)."]}